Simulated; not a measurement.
{"formula": "BiSnSe2I", "space_group": "P2_1/m", "property": "Mössbauer parameters", "of": {"nucleus": "119Sn"}, "method": {"name": "r²SCAN+rVV10", "program": "dft", "known_error": "In our tests its isomer shifts missed 27 measured ones by 0.12 mm/s on average, and its splittings were typically a quarter off, and too large for tin(II)."}, "notes": ["The parameters are for atoms at rest. Velocities are for the γ ray of 23.87 keV. The splitting has the sign of eQVzz, for the excited level's tabulated quadrupole moment Q of −132 mb (Stone, IAEA, INDC(NDS)-0833, 2021).", "The isomer shift is against CaSnO₃ or SnO₂, from the density at the nucleus by a straight line that is fitted to the measured shifts of 27 sites. How well it ranks similar crystals hasn't been tested.", "Spin–orbit coupling is left out, which can move the gradients at and beside Bi, Sn and I. In our tests it moved some heavy elements' by next to nothing, and Bi's in Bi₂Se₃ by over half.", "Where the asymmetry is near 1, the signs and Vzz's axis say little.", "The remaining notes are on the crystal's structure and ground state.", "Without spin–orbit coupling, the gap in r²SCAN+rVV10 of a compound of Pb, Bi or Po can be far wider than the real one, as it is in PbTe and Bi₂Te₃.", "With spin–orbit coupling a gap in r²SCAN+rVV10 is usually too narrow, so it needn't be nearer the real one than the gap without."], "caution": "The crystal's structure or ground state is in some doubt; see the notes after the results.", "values": {"sites": {"Sn": {"isomer_shift_mm_per_s": 3.45, "quadrupole_splitting_mm_per_s": -1.12, "Vzz_1e21_V_per_m2": 12.1, "asymmetry": 0.86, "Vzz_axis": "towards a neighbouring Se"}}}, "structure": {"cell": {"a": 9.086, "b": 4.126, "c": 10.384, "beta": 105.73}, "sites": [["Bi", "2e", 0.0556, 0.25, 0.1749], ["Sn", "2e", 0.5236, 0.25, 0.6881], ["Se", "2e", 0.3316, 0.25, 0.4057], ["Se", "2e", 0.796, 0.25, 0.937], ["I", "2e", 0.1037, 0.25, 0.6803]], "relaxed_in": "r²SCAN+rVV10", "starting_structure": "a calculated one from the Alexandria database"}, "ground_state": {"method": "r²SCAN+rVV10", "program": "dft", "energy_above_hull_meV_per_atom": 89, "magnetic_order": "none"}, "notes_on_the_results": {"notes": ["By Löwdin's projections, Sn's valence shell holds 1.87 s and 1.73 p electrons, of which the p orbital along the axis of Vzz holds 0.52 electrons, and the two across it 0.60 each on average. These counts move charge from anions to cations, so they compare only between sites with like neighbours, and to about 0.03 electron. In our tests an imbalance of under 0.2 electron followed the gradient poorly. In a few test crystals an s electron was worth about +3.6 mm/s of shift, and a p electron −0.4.", "The remaining notes are on the crystal's structure and ground state.", "The crystal's relaxation moved far from the starting structure."]}, "run_times": {"this_property": ["r²SCAN+rVV10 single point with electric field gradients (10 atoms, 120 k-points): 15 s on 16 vCPUs (Intel Xeon).", "r²SCAN+rVV10 single point (10 atoms, 120 k-points): 8 s on 16 vCPUs (AMD EPYC).", "Together these used 6.1 vCPU-minutes."]}}